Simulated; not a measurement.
{"formula": "MnCoAl2", "space_group": "P4/mmm", "property": "magnetocrystalline anisotropy and orbital moments", "method": {"name": "r²SCAN with spin–orbit coupling, in the projected form, by second variation, summed by tetrahedra", "program": "dft", "known_error": "On 20 ferromagnetic metals in our tests, given their measured structures and orders, it had the measured easy direction for 16 and the anisotropy constant within a factor of two for 10, but another order can reverse its sign. r²SCAN has no unique form for spins that can tilt. On 60 random magnets with small cells, in the DFT code but with smearing, older PAW data and coarser k-meshes, the spin–orbit part in its multicollinear form, which we trust less, differed from the projected form's by a median of 21%, and had the other sign for 6. In the projected form, second variation came within 10% of self-consistent runs for 56 of the 58 of those that had both."}, "notes": ["The anisotropy field is 2K/M, the magnetic hardness is √(K/μ₀M²), and the bound on the energy product is for a coercivity as large as that field.", "The anisotropy is for 0 K, and includes the dipolar energy. We haven't tested the orbital moments against measurements.", "The remaining notes are on the crystal's structure and ground state.", "r²SCAN puts the magnetic metals Cr, Fe and Co too low in energy beside many of their compounds, so one that has been made can seem unstable, most of all where that element is among its competing phases.", "r²SCAN can give a metal moments that are too large, or that the real one lacks, and can choose the wrong order."], "caution": "The crystal's structure or ground state is in some doubt; see the notes after the results.", "structure": {"cell": {"a": 2.801, "c": 6.32}, "sites": [["Mn", "1a", 0, 0, 0], ["Co", "1b", 0, 0, 0.5], ["Al", "2h", 0.5, 0.5, 0.2737]], "relaxed_in": "r²SCAN", "starting_structure": "a calculated one from the Materials Project"}, "values": {"anisotropy_constant_MJ_per_m3": 0.49, "anisotropy_energy_meV_per_magnetic_atom": 0.15, "easy_axis": "c", "direction_is_clear_of_the_k_point_error": true, "anisotropy_field_T": 2.0, "magnetic_hardness_parameter": 1.3, "bound_on_the_energy_product_kJ_per_m3": 72, "spin_magnetisation_T": 0.6, "orbital_moments_μB": {"spins along c": {"Mn": 0.021, "Co": 0.007}, "spins along a": {"Mn": 0.014, "Co": 0.003}}}, "ground_state": {"method": "r²SCAN", "program": "dft", "energy_above_hull_meV_per_atom": 20, "magnetic_order": "ferrimagnetic"}, "notes_on_the_results": {"notes": ["Spin–orbit coupling is added to the collinear state by second variation. In r²SCAN the spin moments within atomic spheres are Mn 2.91, Co −0.27, Al −0.04 μB.", "The easy axis is c. Spins at right angles to it, along a, cost 0.150 meV per magnetic atom more, so K = 0.49 MJ/m³, to within about 0.01 from the k-points and how they are summed.", "In meV per magnetic atom, the energy along a less that along c is made of +0.239 from spin–orbit coupling in second variation with smearing, +0.000 from removing the smearing and −0.089 from the dipolar fields between the atoms (without a sample's shape). Half the change in each element's spin–orbit energy is Mn +0.230, Co +0.001, Al +0.008. That splits what two elements cause together equally between them, and would add up to the first part if second order were exact.", "Orbital moments are means over a site's atoms, projected on orthogonalised (Löwdin) atomic orbitals, in second variation, and positive where parallel to the atom's spin.", "The dipolar part is summed over the spin density of the run without spin–orbit coupling. It leaves out each atom's field on itself, taking an atom to be all the points that lie nearest to it. With touching spheres as the atoms, it would be −0.088 meV per magnetic atom, in place of −0.089.", "In its projected form, r²SCAN sees the spin density only along the direction that is being tested, so a tilt of the spins away from that direction has no exchange field.", "The finest k-mesh has 8,112 points. The directions' energies are summed on it by tetrahedra, which have no smearing but converge more slowly with the k-mesh. The density, the spin and orbital moments and the elements' shares have a Gaussian smearing of 0.1 eV. The PAW data and the cutoff, of 561 eV, are the defaults of the DFT code.", "The remaining notes are on the crystal's structure and ground state.", "Learned potentials relaxed some other structures of this formula and put them higher, and DFT didn't calculate them, so one may still be lower."]}, "run_times": {"this_property": ["r²SCAN single point (4 atoms, 1,014 k-points, spin-polarised): 17 s on 4 vCPUs (Intel Xeon).", "NumPy and SciPy, dipolar sum over the spin density: 2 s on 4 vCPUs (Intel Xeon).", "r²SCAN single point with force-theorem magnetic anisotropy, continued from the converged state (4 atoms, 1,014 k-points, 8,112-point k-mesh for the non-self-consistent bands, spin-polarised): 2.2 min on 4 vCPUs (Intel Xeon).", "Together these used 10 vCPU-minutes."]}}